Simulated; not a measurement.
{"formula": "PtIrTe4", "space_group": "P2/m", "property": "orbital make-up of the electronic states", "method": {"name": "r²SCAN+rVV10, with Löwdin's projections of the states", "program": "our DFT code", "known_error": "In our tests on 61 crystals, our DFT code and VASP agreed within 0.05 eV on a centre and 1 point on a share nine times in ten, but another choice of orbitals often changes a share by 10 to 60% of itself, and typically moves a centre by 0.1 eV, or by 0.3 for an early metal's d and 0.7 for a metal's p."}, "notes": ["Our DFT code projects the states on free atoms' orbitals, made orthogonal by Löwdin's method, and our own script averages over energy, so counts and shares are approximate.", "A shell's centre is the mean energy of the middle 80% of its filled states, over all its element's atoms, and its marks are the means around their 10% and 90% points. Its count includes its share of the bonds, so a formally empty shell has one too.", "Energies are from the Fermi level, and states are counted down to −12 eV, or −17 for Te 5s and Te 5p. A shell may have gaps between its marks, so its centre is a mean and needn't be a level. Weight in a distant band can pull a mark far out, and the centre too.", "Densities of states are of both spins, and are converged to about 5%, except beside narrow peaks and in dips. Those at the Fermi level are averaged over about 0.1 eV, so beside a steep edge they take in its tail.", "The rest of the states lies in shells that aren't named, such as most elements' outer s, or in no orbital, as between the atoms. Most metals' empty p shells aren't projected on, so their neighbours' counts and shares take in part of that weight.", "These states are calculated without spin–orbit coupling, which would split Ir 5d, Pt 5d and Te 5p."], "values": {"filled_shells": {"Pt 5d": {"electrons_per_atom": 8.9, "centre_eV": -3.94, "lower_mark_eV": -5.7, "upper_mark_eV": -2.1}, "Ir 5d": {"electrons_per_atom": 8.1, "centre_eV": -2.82, "lower_mark_eV": -5.2, "upper_mark_eV": -1.0}, "Te 5s": {"electrons_per_atom": 1.9, "centre_eV": -11.66, "lower_mark_eV": -13.0, "upper_mark_eV": -6.8}, "Te 5p": {"electrons_per_atom": 4.1, "centre_eV": -3.52, "lower_mark_eV": -6.1, "upper_mark_eV": -0.7}}, "states_at_the_fermi_level_per_eV_per_atom": 0.24, "mean_states_per_eV_per_atom_in_ranges_from_the_fermi_level": {"−1.5 to 0 eV": 0.65, "−0.3 to 0 eV": 0.35, "0 to 0.3 eV": 0.2, "0 to 1.5 eV": 0.32}, "shares_at_the_fermi_level_percent": {"Te 5p": 71, "Ir 5d": 15, "Pt 5d": 6, "Te 5s": 3, "the rest": 6}, "states_at_the_fermi_level_per_eV_per_atom_of_its_element": {"Pt 5d": 0.088, "Ir 5d": 0.21, "Te 5s": 0.009, "Te 5p": 0.26}}, "structure": {"cell": {"a": 5.324, "b": 4.006, "c": 6.937, "beta": 90.46}, "sites": [["Pt", "1a", 0, 0, 0], ["Ir", "1f", 0, 0.5, 0.5], ["Te", "2m", 0.2538, 0, 0.3414], ["Te", "2n", 0.251, 0.5, 0.8304]], "relaxed_in": "r²SCAN+rVV10", "starting_structure": "a calculated one from the Alexandria database"}, "ground_state": {"method": "r²SCAN+rVV10", "program": "our DFT code", "energy_above_hull_meV_per_atom": 0, "magnetic_order": "none"}, "notes_on_the_results": {"notes": ["Within 1.5 eV of the Fermi level the density of states, per eV and atom and averaged over about 0.1 eV, is highest (0.92) at −1.05 eV. Within 1.5 eV of the Fermi level it is lowest (0.17) at +0.70 eV."]}, "run_times": {"this_property": ["Our DFT code, r²SCAN+rVV10 single point with density of states (6 atoms, 315 k-points, 2,080-point k-mesh for the density of states): 22 s on 16 vCPUs (AMD EPYC)."]}}